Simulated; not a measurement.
{"formula": "KFeCl3", "space_group": "Pnma", "property": "phonon spectrum", "method": {"name": "harmonic phonons by finite displacements in r²SCAN+U", "program": "The DFT code for the forces and phonopy 4.13 for the interpolation, with our own scripts for the force constants and sums", "known_error": "In our tests of r²SCAN on magnetic insulators, mostly with a U, the highest optical frequency at Γ, without any longitudinal shift, was typically 1% from the measured one and at worst 35% (17 crystals), and the entropy, which lacks the spins' part, up to 22% too low (4)."}, "notes": ["The force constants are from frozen waves at 8 distinct wavevectors, on a superlattice that is at least 7 Å across.", "The LO–TO splitting is from Born charges and ε∞ found by perturbation theory with PBEsol+U, on the crystal as relaxed in PBEsol+U, with a U of 3.5 eV on Fe, so the longitudinal modes and the highest frequency are less sure than the rest.", "The optical frequencies at Γ are without the shift of the longitudinal modes.", "On a superlattice under 10 Å across the displacements may be off by 5% or more, since it has few of the long waves on which they rest.", "The sums over the modes are given whether or not the crystal survives to each temperature, and leave out anharmonicity, thermal expansion and the spins' part.", "An instability between the calculated wavevectors could be missed, as could a weak one to a uniform strain.", "The Debye temperature is that of a Debye spectrum with the same mean frequency, and can lie far from the usual one, which rests on the sound waves.", "The dispersion's lines are in the reciprocal axes of the conventional cell, and run from Γ up to the wave that doubles the primitive cell. A point with * is interpolated, which is least sure for the lowest branches, and can make a real mode imaginary. At ζ = 0 the longitudinal modes have their shift for that direction. On a superlattice under 10 Å across, a low mode with * can be off by half or more, as one was in our test of HfVGe.", "Wavevectors q are in the reciprocal axes of the conventional cell.", "The remaining notes are on the crystal's structure and ground state.", "In our tests on five chlorides and bromides, the gap in r²SCAN with a U was up to 1.5 eV too narrow.", "r²SCAN+U can choose the wrong magnetic order, or give one to a crystal that really has none."], "caution": "The crystal's structure or ground state is in some doubt; see the notes after the results.", "structure": {"cell": {"a": 8.776, "b": 3.859, "c": 14.117}, "sites": [["K", "4c", 0.06, 0.25, 0.1732], ["Fe", "4c", 0.3363, 0.25, 0.9483], ["Cl", "4c", 0.2262, 0.25, 0.7954], ["Cl", "4c", 0.3237, 0.25, 0.5071], ["Cl", "4c", 0.478, 0.25, 0.099]], "relaxed_in": "r²SCAN+U (U = 2.5 eV on Fe)", "starting_structure": "a measured one from the Crystallography Open Database"}, "values": {"has_imaginary_modes": false, "highest_frequency_cm-1": 311, "optical_frequencies_at_gamma_cm-1": [42, 42, 54, 65, 68, 69, 70, 79, 80, 82, 83, 93, 96, 96, 98, 103, 109, 113, 119, 120, 120, 126, 128, 129, 134, 134, 135, 135, 135, 136, 141, 144, 144, 161, 161, 163, 163, 172, 173, 181, 185, 189, 189, 194, 194, 197, 204, 220, 224, 239, 241, 247, 247, 270, 282, 299, 304], "highest_longitudinal_frequency_at_gamma_cm-1": 310, "frequencies_at_zone_boundary_cm-1": {"q = (0, 0, 1/2)": [25, 25, 27, 27, 43, 43, 64, 64, 74, 74, 76, 76, 81, 81, 93, 93, 97, 97, 110, 110, 120, 120, 120, 120, 128, 128, 129, 129, 130, 130, 139, 139, 144, 144, 145, 145, 163, 163, 163, 163, 172, 172, 184, 184, 188, 188, 194, 194, 202, 202, 222, 222, 240, 240, 248, 248, 290, 290, 310, 310], "q = (1/2, 0, 0)": [34, 34, 43, 43, 46, 46, 62, 62, 64, 64, 77, 77, 80, 80, 94, 94, 102, 102, 111, 111, 116, 116, 121, 121, 127, 127, 128, 128, 129, 129, 136, 136, 140, 140, 141, 141, 160, 160, 169, 169, 181, 181, 188, 188, 190, 190, 192, 192, 207, 207, 234, 234, 239, 239, 249, 249, 277, 277, 301, 301], "q = (1/2, 0, 1/2)": [38, 38, 40, 40, 48, 48, 59, 59, 61, 61, 82, 82, 85, 85, 93, 93, 97, 97, 110, 110, 118, 118, 121, 121, 128, 128, 128, 128, 129, 129, 137, 137, 137, 137, 141, 141, 161, 161, 168, 168, 181, 181, 188, 188, 189, 189, 194, 194, 210, 210, 225, 225, 238, 238, 248, 248, 288, 288, 294, 294], "q = (0, 1/2, 0)": [77, 77, 86, 86, 87, 87, 91, 91, 94, 94, 94, 94, 101, 101, 104, 104, 113, 113, 118, 118, 119, 119, 130, 130, 139, 139, 140, 140, 143, 143, 143, 143, 145, 145, 152, 152, 154, 154, 155, 155, 182, 182, 185, 185, 187, 187, 187, 187, 220, 220, 220, 220, 238, 238, 239, 239, 274, 274, 275, 275], "q = (0, 1/2, 1/2)": [77, 77, 84, 84, 90, 90, 91, 91, 92, 92, 96, 96, 102, 102, 103, 103, 115, 115, 116, 116, 119, 119, 128, 128, 140, 140, 141, 141, 143, 143, 143, 143, 146, 146, 148, 148, 155, 155, 157, 157, 183, 183, 185, 185, 186, 186, 187, 187, 220, 220, 220, 220, 238, 238, 239, 239, 274, 274, 275, 275], "q = (1/2, 1/2, 1/2)": [81, 81, 81, 81, 87, 87, 87, 87, 96, 96, 96, 96, 105, 105, 105, 105, 114, 114, 114, 114, 120, 120, 120, 120, 134, 134, 134, 134, 140, 140, 140, 140, 152, 152, 152, 152, 159, 159, 159, 159, 182, 182, 182, 182, 195, 195, 195, 195, 214, 214, 214, 214, 239, 239, 239, 239, 274, 274, 274, 274], "q = (1/2, 1/2, 0)": [82, 82, 82, 82, 90, 90, 90, 90, 93, 93, 93, 93, 106, 106, 106, 106, 113, 113, 113, 113, 122, 122, 122, 122, 136, 136, 136, 136, 138, 138, 138, 138, 153, 153, 153, 153, 159, 159, 159, 159, 182, 182, 182, 182, 195, 195, 195, 195, 214, 214, 214, 214, 239, 239, 239, 239, 274, 274, 274, 274]}, "dispersion_cm-1": {"(ζ, 0, 0)": {"ζ = 0": [0, 0, 0, 42, 42, 54, 66, 68, 69, 70, 79, 82, 83, 88, 93, 96, 96, 98, 103, 109, 113, 119, 120, 120, 126, 128, 129, 134, 134, 135, 135, 135, 141, 142, 144, 144, 161, 161, 163, 172, 173, 177, 181, 185, 189, 189, 193, 194, 204, 220, 224, 233, 239, 241, 247, 247, 270, 282, 299, 310], "ζ = 1/4*": [20, 25, 32, 43, 45, 47, 57, 67, 70, 71, 75, 79, 88, 89, 90, 90, 98, 100, 102, 113, 114, 119, 122, 123, 124, 126, 129, 130, 132, 133, 135, 138, 140, 141, 142, 142, 159, 161, 166, 174, 176, 177, 185, 188, 188, 192, 192, 195, 199, 216, 229, 234, 239, 240, 248, 248, 272, 281, 299, 306], "ζ = 1/2": [34, 34, 43, 43, 46, 46, 62, 62, 64, 64, 77, 77, 80, 80, 94, 94, 102, 102, 111, 111, 116, 116, 121, 121, 127, 127, 128, 128, 129, 129, 136, 136, 140, 140, 141, 141, 160, 160, 169, 169, 181, 181, 188, 188, 190, 190, 192, 192, 207, 207, 234, 234, 239, 239, 249, 249, 277, 277, 301, 301]}, "(0, ζ, 0)": {"ζ = 0": [0, 0, 0, 42, 42, 54, 65, 68, 69, 70, 79, 80, 82, 83, 93, 96, 96, 98, 103, 109, 113, 119, 120, 120, 126, 128, 134, 134, 135, 135, 135, 137, 138, 144, 144, 146, 161, 161, 163, 163, 173, 181, 185, 189, 189, 193, 194, 197, 204, 220, 224, 237, 239, 241, 247, 247, 270, 282, 299, 304], "ζ = 1/4*": [53, 56, 63, 68, 69, 70, 78, 84, 85, 88, 89, 90, 92, 96, 96, 104, 111, 114, 114, 116, 117, 119, 122, 122, 128, 129, 132, 134, 138, 141, 142, 142, 146, 148, 155, 156, 156, 159, 167, 172, 176, 178, 179, 182, 183, 185, 190, 201, 207, 209, 219, 231, 238, 239, 243, 244, 269, 278, 285, 288], "ζ = 1/2": [77, 77, 86, 86, 87, 87, 91, 91, 94, 94, 94, 94, 101, 101, 104, 104, 113, 113, 118, 118, 119, 119, 130, 130, 139, 139, 140, 140, 143, 143, 143, 143, 145, 145, 152, 152, 154, 154, 155, 155, 182, 182, 185, 185, 187, 187, 187, 187, 220, 220, 220, 220, 238, 238, 239, 239, 274, 274, 275, 275]}, "(0, 0, ζ)": {"ζ = 0": [0, 0, 0, 42, 42, 54, 65, 68, 69, 70, 79, 80, 82, 83, 95, 96, 96, 98, 103, 109, 113, 120, 120, 121, 126, 128, 129, 134, 135, 135, 135, 137, 141, 144, 144, 152, 161, 161, 163, 163, 172, 173, 181, 185, 189, 189, 193, 194, 197, 207, 220, 224, 239, 241, 247, 248, 282, 299, 304, 310], "ζ = 1/4*": [13, 14, 23, 36, 37, 58, 59, 68, 70, 71, 78, 79, 80, 82, 93, 94, 96, 98, 108, 109, 115, 120, 120, 122, 127, 128, 129, 132, 132, 132, 137, 140, 141, 144, 144, 150, 161, 162, 163, 163, 172, 172, 182, 185, 188, 189, 194, 194, 198, 205, 220, 223, 240, 240, 247, 248, 285, 295, 307, 310], "ζ = 1/2": [25, 25, 27, 27, 43, 43, 64, 64, 74, 74, 76, 76, 81, 81, 93, 93, 97, 97, 110, 110, 120, 120, 120, 120, 128, 128, 129, 129, 130, 130, 139, 139, 144, 144, 145, 145, 163, 163, 163, 163, 172, 172, 184, 184, 188, 188, 194, 194, 202, 202, 222, 222, 240, 240, 248, 248, 290, 290, 310, 310]}}, "density_of_states": {"bin_width_cm-1": 20, "percent_of_modes": [0, 1, 4, 7, 12, 11, 15, 12, 8, 9, 5, 6, 3, 3, 3, 0]}, "mean_frequency_cm-1": 149, "mean_frequency_by_element_cm-1": {"K": 108, "Fe": 152, "Cl": 162}, "debye_temperature_of_the_mean_frequency_K": 286, "widest_gap_cm-1": 20, "branch_groups": [{"branches": 56, "range_cm-1": [0, 249], "kinetic_energy_percent": {"Cl": 60, "K": 21, "Fe": 18}}, {"branches": 4, "range_cm-1": [269, 311], "kinetic_energy_percent": {"Cl": 54, "Fe": 46}}], "zero_point_energy_meV_per_atom": 27.7, "vibrational_free_energy_meV_per_atom": {"50 K": 27, "100 K": 23, "200 K": 2, "298 K": -31, "600 K": -173, "1000 K": -422}, "vibrational_entropy_J_per_K_mol_atoms": {"50 K": 4.0, "100 K": 12.9, "200 K": 26.9, "298 K": 36.1, "600 K": 53.1, "1000 K": 65.8}, "isochoric_heat_capacity_J_per_K_mol_atoms": {"50 K": 8.4, "100 K": 17.1, "200 K": 22.4, "298 K": 23.7, "600 K": 24.6, "1000 K": 24.8}, "isochoric_specific_heat_at_298_K_J_per_g_K": 0.59, "mean_on_site_force_constant_N_per_m": {"K": 29, "Fe": 94, "Cl": 62}, "rms_displacement_along_one_axis_at_298_K_Å": {"K": 0.152, "Fe": 0.121, "Cl": 0.128}, "rms_displacement_along_one_axis_at_0_K_Å": {"K": 0.067, "Fe": 0.051, "Cl": 0.06}, "rms_displacement_by_axis_at_298_K_Å": {"K": {"a": 0.166, "b": 0.138, "c": 0.151}, "Fe": {"a": 0.126, "b": 0.113, "c": 0.122}, "Cl": {"a": 0.133, "b": 0.125, "c": 0.126}}}, "ground_state": {"method": "r²SCAN+U", "program": "dft", "energy_above_hull_meV_per_atom": 0, "magnetic_order": "antiferromagnetic", "kind_of_order_is_decided_in_this_method": false}, "notes_on_the_results": {"notes": ["The zone's boundary is listed only where a wave doubles the cell. The softest mode there has 53% of its kinetic energy on Cl, 29% on Fe and 18% on K, and moves the atoms mostly along a.", "The forces are those of its calculated antiferromagnetic order at 0 K.", "The remaining notes are on the crystal's structure and ground state.", "An atom of Fe has a shortest bond of 2.36 Å, against 2.49 in the starting structure.", "The magnetic order is undecided, since the lowest states are too close to rank with confidence."]}, "run_times": {"this_property": ["r²SCAN+U single point, 83 runs (spin-polarised): from 26 s (20 atoms, 48 k-points) to 2.6 min (40 atoms, 24 k-points) on 16 vCPUs (AMD EPYC), summing to 2.1 h.", "PBEsol+U single point, 4 runs (20 atoms, spin-polarised): from 14 s (12 k-points, light settings) to 26 s (20 k-points) on 4 vCPUs (AMD EPYC), summing to 78 s.", "PBEsol+U single point (20 atoms, 84 k-points, spin-polarised): 17 s on 16 vCPUs (AMD EPYC).", "PBEsol+U search for the lowest filling of the orbitals, 2 runs (20 atoms, 6 k-points, spin-polarised, light settings): 17 to 50 s each on 4 vCPUs (AMD EPYC).", "PBEsol+U relaxation (20 atoms, 20 k-points, spin-polarised, 6 steps): 16 s on 16 vCPUs (AMD EPYC).", "PBEsol+U single point with band energies, 3 runs (20 atoms, 84 k-points, spin-polarised): from 30 s (bands at 121 k-points) to 34 s (bands at 96 k-points) on 16 vCPUs (AMD EPYC), summing to 97 s.", "PBEsol+U DFPT permittivity and Born charges with their ground state (20 atoms, 20 k-points, 80-point k-mesh for the field's response in a reduced basis, spin-polarised): 3.9 min on 16 vCPUs (AMD EPYC).", "phonopy, phonon spectrum and thermal properties from given force constants (20 atoms): 4 s on 4 vCPUs (AMD EPYC).", "phonopy, phonon density of states from given force constants (20 atoms): 2 s on 4 vCPUs (AMD EPYC).", "phonopy, phonon dispersion from given force constants (20 atoms): 2 s on 4 vCPUs (AMD EPYC).", "Together these used 35 vCPU-hours."]}}